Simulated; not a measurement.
{"formula": "CaPd4Zn8", "space_group": "I4/mmm", "property": "plasma frequency and Fermi velocity", "method": {"name": "r²SCAN", "program": "The DFT code and BoltzTraP2 26.3.1", "known_error": "In our tests on 28 metals, its plasma frequencies missed the measured ones by 13% in the median and were mostly too high, most of all in the magnets Fe and FeSn, at 1.7 and 2.6 times the measured."}, "notes": ["BoltzTraP2 interpolated the bands from 1765 irreducible k-points. The sums over the Fermi surface are at 300 K, without spin–orbit coupling. The plasma frequency is Drude's, unscreened. All electrons are taken to have one mean free path λ, which isn't calculated. Correlations that make electrons heavier are left out."], "values": {"plasma_frequency_eV": 6.23, "rms_fermi_velocity_1e5_m_per_s": 7.95, "resistivity_times_mean_free_path_1e-16_ohm_m2": 10.8, "lowest_plasma_frequency_eV": 4.32, "highest_plasma_frequency_eV": 7.0, "resistivity_times_mean_free_path_along_best_axis_1e-16_ohm_m2": 8.7, "resistivity_times_mean_free_path_along_worst_axis_1e-16_ohm_m2": 20.4}, "structure": {"cell": {"a": 8.679, "c": 5.455}, "sites": [["Ca", "2a", 0, 0, 0], ["Pd", "8f", 0.25, 0.25, 0.25], ["Zn", "8i", 0.3462, 0, 0], ["Zn", "8j", 0.2792, 0.5, 0]], "relaxed_in": "r²SCAN", "starting_structure": "a calculated one from the Alexandria database"}, "ground_state": {"method": "r²SCAN", "program": "dft", "energy_above_hull_meV_per_atom": 43, "magnetic_order": "none"}, "notes_on_the_results": {"notes": ["The plasma frequency is 7.00 eV in the ab plane and 4.32 along c, with a root mean square of 6.23. On their own k-mesh, these sums have 0.37 states per eV and atom at the Fermi level.", "The resistivity times λ is 8.70 × 10⁻¹⁶ Ω m² in the ab plane and 20.4 along c, with a harmonic mean of 10.8."]}, "run_times": {"this_property": ["r²SCAN single point with band energies (13 atoms, 256 k-points, bands at 46 k-points): 25 s on 4 vCPUs (AMD EPYC).", "r²SCAN single point with band energies, 9 runs (13 atoms, 256 k-points): from 14 s (bands at 265 k-points) to 32 s (bands at 882 k-points) on 16 vCPUs (AMD EPYC), summing to 3.7 min.", "BoltzTraP2, band interpolation and Boltzmann transport, 5 runs (13 atoms): from 11 s (7 bands, 46 irreducible k-points) to 43 s (7 bands, 1,765 irreducible k-points) on 4 vCPUs (AMD EPYC), summing to 1.7 min.", "Together these used 67 vCPU-minutes."]}}